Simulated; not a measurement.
{"formula": "V3Mn2Al3", "space_group": "Immm", "property": "electric field gradients and quadrupole couplings", "method": {"name": "r²SCAN", "program": "dft", "known_error": "In our tests on 74 crystals, none a known magnet or with a U, 83 quadrupole couplings lay typically 10% from the measured ones, but small ones can be far off, and in four salts with nearly degenerate d orbitals Fe's Mössbauer splittings were mostly 1.6 to 3 times too large."}, "notes": ["The gradients are for atoms at rest. Vzz is the tensor's principal value of largest size. A coupling is the size of eQVzz/h, for the isotope's tabulated quadrupole moment Q (Stone, IAEA, INDC(NDS)-0833, 2021). A site's number counts its element's sites in the structure's order.", "The gradients are those of the magnetic state, whose order, uneven filling of the orbitals or slight distortion can give a site a gradient or an asymmetry that the structure's symmetry forbids. Where it makes a site's atoms differ, the largest is given. An NQR line leaves out the hyperfine field of that order, which would split it.", "The remaining notes are on the crystal's structure and ground state.", "r²SCAN can give a metal moments that are too large, or that the real one lacks, and can choose the wrong order.", "r²SCAN's large moments on V made several metals' volumes over 5% too large in our tests."], "caution": "Some of these results are doubtful; see the notes after them.", "structure": {"cell": {"a": 4.164, "b": 4.242, "c": 12.692}, "sites": [["V", "2a", 0, 0, 0], ["V", "4j", 0.5, 0, 0.1321], ["Mn", "4i", 0, 0, 0.2477], ["Al", "2c", 0.5, 0.5, 0], ["Al", "4j", 0.5, 0, 0.3673]], "relaxed_in": "r²SCAN", "starting_structure": "a calculated one from the Alexandria database"}, "values": {"sites": {"V1": {"Vzz_1e21_V_per_m2": -1.14, "asymmetry": 0.53, "isotope": "51V", "quadrupole_coupling_size_MHz": 1.43, "highest_NQR_line_MHz": 0.298}, "V2": {"Vzz_1e21_V_per_m2": 1.11, "asymmetry": 0.55, "isotope": "51V", "quadrupole_coupling_size_MHz": 1.4, "highest_NQR_line_MHz": 0.29}, "Mn": {"Vzz_1e21_V_per_m2": 0.93, "asymmetry": 0.63, "isotope": "55Mn", "quadrupole_coupling_size_MHz": 7.43, "highest_NQR_line_MHz": 2.09}, "Al1": {"Vzz_1e21_V_per_m2": -2.59, "asymmetry": 0.48, "Vzz_axis": "along b", "isotope": "27Al", "quadrupole_coupling_size_MHz": 9.19, "highest_NQR_line_MHz": 2.65}, "Al2": {"Vzz_1e21_V_per_m2": -1.47, "asymmetry": 0.25, "Vzz_axis": "along b", "isotope": "27Al", "quadrupole_coupling_size_MHz": 5.21, "highest_NQR_line_MHz": 1.54}}}, "ground_state": {"method": "r²SCAN", "program": "dft", "energy_above_hull_meV_per_atom": 34, "magnetic_order": "ferrimagnetic"}, "notes_on_the_results": {"notes": ["By Löwdin's projections, Al1's p orbital along the axis of Vzz holds 1.01 electrons, and the two across it 0.77 each on average; Al2's p orbital along the axis of Vzz holds 1.01 electrons, and the two across it 0.86 each on average. These counts move charge from anions to cations, so they compare only between sites with like neighbours, and to about 0.03 electron. In our tests such counts followed large changes of a gradient, but not always those of about 10%.", "At V1, V2 and Mn, a coarser mesh of k-points may change the gradient by up to a quarter, or by 0.04 × 10²¹ V/m² where it is small."]}, "run_times": {"this_property": ["r²SCAN single point with electric field gradients, 2 runs (8 atoms, spin-polarised): 46 s (1,728 k-points) and 57 s (3,840 k-points) on 16 vCPUs (AMD EPYC).", "r²SCAN single point (8 atoms, 768 k-points, spin-polarised): 20 s on 16 vCPUs (AMD EPYC).", "Together these used 33 vCPU-minutes."]}}